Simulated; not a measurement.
{"formula": "GeSi", "space_group": "F-43m", "property": "point defect", "of": {"defect": "Si vacancy"}, "method": {"name": "r²SCAN supercell at one k-point, searched from several starting structures in PBEsol, corrected for its size, and set against HSE06's band edges", "program": "VASP 6.6.1, with our DFT code for the band edges and the permittivity, and pydefect 0.10.1 for the correction", "known_error": "This sort of defect wasn't checked systematically, but donors' levels deeper than 0.1 eV were 0.4 eV from measured ones on average, and anion vacancies' 0.6 eV; formation energies were 0.5 eV off for Schottky and Frenkel pairs, nearly all in halides, and a like calculation of neutral oxygen vacancies was 0.8 eV off."}, "notes": ["At a charge of −2 or above, the vacancy's holes can bond the anions around it in many ways. So further starting structures brought those anions together, or moved one towards the empty site. The most promising new structures, if any, were also relaxed in r²SCAN, and count where it finds them clearly lower. A still lower one isn't ruled out."], "caution": "Some of these results are doubtful; see the notes after them.", "structure": {"cell": {"a": 5.545}, "sites": [["Ge", "4a", 0, 0, 0], ["Si", "4c", 0.25, 0.25, 0.25]], "relaxed_in": "r²SCAN", "starting_structure": "a calculated one from the Materials Project"}, "values": {"host_band_gap_eV": 1.1, "stable_charges": [0, -1, -2], "transition_levels": [{"charges": "0/-1", "above_valence_band_eV": null, "below_conduction_band_eV": null}, {"charges": "-1/-2", "above_valence_band_eV": 0.6, "below_conduction_band_eV": 0.5}], "formation_energy_with_fermi_level_at_valence_band_top_eV": {"0": null, "-1": 3.48, "-2": 4.07, "-3": 5.3, "-4": 7.18}, "formation_energy_with_fermi_level_in_mid_gap_eV": 2.93, "growth_for_these_energies": {"favours_the_defect": "most", "chemical_potentials_from_elements_at_0_K_eV": {"Si": 0.0}, "in_equilibrium_with": ["the phases into which the crystal would decompose, in its place", "elemental Si"]}, "unpaired_electrons": {"0": 0, "-1": 1, "-2": 0}}, "ground_state": {"method": "r²SCAN", "program": "our DFT code", "energy_above_hull_meV_per_atom": 13, "magnetic_order": "none"}, "notes_on_the_results": {"notes": ["Charges from +2 to −4 were calculated, in a supercell of 54 atoms whose images lie 11.8 Å apart. There, at one mean-value k-point, away from Γ, VASP relaxed 30 defect structures with PBEsol, and then, with r²SCAN, the best at each charge that the defect held. A relaxation stops, often at its first step in the second functional, once it is predicted to gain under 4 meV more in the first or 8 meV in the second, and that gain is counted. One that runs out of steps may have up to 50 meV left. The size correction (after Kumagai and Oba) uses a static permittivity of 13.0.", "Aligned by the mean electrostatic potential, HSE06's valence-band top lies 0.20 eV below r²SCAN's, and its conduction-band bottom 0.13 eV above r²SCAN's, whose gap is 0.78 eV with the supercell's settings. Unless it is said below, a deep level stays put while those edges move, so its depth changes by that edge's shift.", "At a charge of 0 and −1 the hole has a wide orbital made of the band's own states, so that hole's energy is counted from the valence-band top, and moves with it from r²SCAN to HSE06.", "At a charge of −2, its 4 nearest Ge (at first 2.40 Å away) move by 0.1 to 0.6 Å inwards. At a charge of −1, with one unpaired electron and 58% of the atoms' spin on four Ge, its 4 nearest Ge (at first 2.40 Å away) move by up to 0.5 Å inwards. At a charge of 0, its 4 nearest Ge (at first 2.40 Å away) move by up to 0.2 Å outwards and 0.4 Å inwards.", "At a charge of +2 it or the atoms near it can rearrange, but the best such structure that was found misses being stable by 0.65 eV where it comes nearest: one Ge atom nearby moves 2.4 Å, into the empty site, and then has 3 Ge at 2.44 Å.", "These energies put the crystal 13 meV per atom above its competing phases of other formulas, which is within the functional's error, so it is taken as level with them, which narrows the chemical potentials' range or fixes them.", "The following capture's numbers are only for information, and aren't settled, since a carrier has a wide orbital, which so small a cell confines. At a charge of −2 the defect can capture a hole from the valence-band top, which frees 0.60 eV. The atoms then move, by 2.3 amu^½ Å in mass-weighted distance, and give 0.15 eV to phonons, so the emission peaks at 0.45 eV. By the forces that set off that motion, the phonons' mean energy is 23 meV, and so the Huang–Rhys factor is 6.2. That makes the band 0.14 eV wide at half its height in the cold, and 0.21 eV at 300 K. The two states' parabolas cross 0.35 eV up, which is the classical barrier to capture without light. Any error in HSE06's gap passes into these energies.", "These numbers aren't settled, and are only for information. With the Fermi level at the valence-band top, the formation energy came out at 3.79 eV at a charge of +2, 3.38 eV at +1 and 3.15 eV at 0. Counted from the valence-band top, the runs put the level (0/−1) at 0.33 eV.", "The energy at a charge of 0 and the levels beside it aren't settled, since they turn on whether one of its orbitals shifts with a band edge from r²SCAN to HSE06. At a charge of −4, where it isn't stable, the last carriers may be the band's own, which only so small a cell holds near the defect. The size correction reaches 2.8 eV, so the energy at a charge of −3 and −4 is less sure. Only the nearest neighbours are listed, so longer bonds may be left out.", "Another form of this crystal is 5 meV per atom lower, so this one may be unstable to a distortion that this supercell can't hold.", "The remaining notes are on the crystal's structure and ground state.", "At its size, the gap in r²SCAN is typically 20 to 40% too narrow, by our tests, and can be under half the real one."]}, "run_times": {"this_property": ["Our DFT code, r²SCAN single point (2 atoms, 6×6×6 k-mesh): 2 s on 4 vCPUs (AMD EPYC 9R05).", "Our DFT code, HSE06 single point with band energies (2 atoms, 7×7×7 k-mesh, bands at 2 k-points): 6 s on 16 vCPUs (AMD EPYC).", "Our DFT code, r²SCAN single point with band energies (2 atoms, 432 k-points, bands at 4 k-points): 3 s on 4 vCPUs (Intel Xeon 6975P-C).", "Our DFT code, r²SCAN DFPT Γ-point phonons, permittivity and Born charges with their ground state (2 atoms, 7×7×7 k-mesh, 10×10×10 k-mesh for the density and further k-points of its own for the field's response): 12 s on 4 vCPUs (Intel Xeon 6975P-C).", "pydefect, finite-size charge corrections, 29 runs: 2 to 3 s each on 4 vCPUs, summing to 66 s.", "Its runs, timed or not, include those on the perfect crystal, and any on an element, but not those behind its hull of competing phases."]}}